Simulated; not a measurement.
{"formula": "ZnRhF5", "space_group": "C2/c", "property": "point defect", "of": {"defect": "S on F's site", "site": ["F", "4e", 0, 0.1179, 0.25]}, "method": {"name": "HSE06 supercell at one k-point, with the atoms held where r²SCAN left them after a search in PBEsol, and corrected for its size", "program": "VASP 6.6.1, with our DFT code for the band gap and the permittivities, and pydefect 0.10.1 for the correction"}, "notes": ["Charges from +1 to −1 were calculated, in a supercell of 70 atoms whose images lie 9.7 Å apart. There, at one mean-value k-point, away from Γ, VASP relaxed twelve defect structures with PBEsol, and then, with r²SCAN, the best at each charge that the defect held. A relaxation stops, often at its first step in the second functional, once it is predicted to gain under 4 meV more in the first or 8 meV in the second, and that gain is counted. One that runs out of steps may have up to 50 meV left. The size correction (after Kumagai and Oba) uses a static permittivity of 5.1 to 12.5 by axis. Of three sites it is on the one that is lowest at a charge of −1, by 1.28 and 1.74 eV in PBEsol. Its other charges were started only there, and on another site its levels may differ.", "Only the nearest neighbours are listed, so longer bonds may be left out.", "In such a compound of Rh, HSE06's gap may be too wide as well as too narrow, and the levels' depths err with it.", "The remaining notes are on the crystal's structure and ground state.", "In our tests on compounds of Rh, Ir, Pd, Pt or Au with oxygen or a halogen, the gap in r²SCAN was typically 30 to 50% narrower than HSE06's, which may itself be too wide."], "caution": "Some of these results are doubtful; see the notes after them.", "values": {"host_band_gap_eV": 3.23, "stable_charges": [1, 0, -1], "transition_levels": [{"charges": "+1/0", "above_valence_band_eV": 0.52, "below_conduction_band_eV": 2.71}, {"charges": "0/-1", "above_valence_band_eV": 2.01, "below_conduction_band_eV": 1.22}]}, "structure": {"cell": {"a": 8.333, "b": 6.293, "c": 7.351, "beta": 114.21}, "sites": [["Zn", "4e", 0, 0.4811, 0.25], ["Rh", "4a", 0, 0, 0], ["F", "4e", 0, 0.1179, 0.25], ["F", "8f", -0.035, 0.3059, 0.5337], ["F", "8f", 0.2482, 0.5662, 0.8546]], "relaxed_in": "r²SCAN", "starting_structure": "a calculated one from the Alexandria database"}, "ground_state": {"method": "r²SCAN", "program": "our DFT code", "energy_above_hull_meV_per_atom": 71, "magnetic_order": "none"}, "notes_on_the_results": {"notes": ["VASP then ran HSE06 on four of the defect's structures and on the perfect cell, with the atoms held. Those are the states that were stable in r²SCAN or might become so, and the hybrid hasn't tested any other charge. The valence-band top is the perfect cell's highest level, moved by r²SCAN's step from its k-point to the true top, and the gap of 3.2 eV is HSE06's by our DFT code.", "As the Fermi level rises through the gap, the defect's charge goes from +1 to 0, then −1. (+1/0) lies 0.52 eV above the valence-band top and 2.71 eV below the conduction-band bottom. (0/−1) lies 2.01 eV above the valence-band top and 1.22 eV below the conduction-band bottom.", "Counting from the valence-band top, the study from r²SCAN's energies, in the same gap, has (+1/0) at 1.08 eV; (0/−1) at 2.15 eV.", "At a charge of −1, it has 2 Rh at 2.18 Å and 1 Zn at 2.31 Å, where F had 2 Rh at 1.98 Å and 1 Zn at 2.29 Å, and lies 0.7 Å off the site. At a charge of 0, with one unpaired electron and 94% of the atoms' spin on one S and two Rh, it has 2 Rh at 2.12 Å and 1 Zn at 2.38 Å, where F had 2 Rh at 1.98 Å and 1 Zn at 2.29 Å, and lies 0.4 Å off the site. At a charge of +1, it has 2 Rh at 2.08 Å and 1 Zn at 2.42 Å, where F had 2 Rh at 1.98 Å and 1 Zn at 2.29 Å.", "Not every starting structure settled in the search for a distortion that traps a hole at a charge of −1, so a lower state at a charge of 0 may have been missed.", "The remaining notes are on the crystal's structure and ground state.", "The crystal's relaxation moved far from the starting structure."], "on_the_method": {"known_error": "Only two deep acceptors' levels were checked, which were 0.06 and 0.13 eV deeper than measured."}}, "run_times": {"this_property": ["Our DFT code, r²SCAN single point (14 atoms, 63 k-points): 5 s on 4 vCPUs (AMD EPYC).", "Our DFT code, HSE06 single point with band energies (14 atoms, 98 k-points, bands at 2 k-points): 72 s on 16 vCPUs (Intel Xeon).", "Our DFT code, r²SCAN single point with band energies (14 atoms, 128 k-points, bands at 4 k-points): 7 s on 4 vCPUs (AMD EPYC).", "Our DFT code, r²SCAN DFPT Γ-point phonons, permittivity and Born charges with their ground state (14 atoms, 147 k-points, further k-points of its own for the field's response): 86 s on 16 vCPUs (Intel Xeon).", "pydefect, finite-size charge corrections, 21 runs: 2 to 5 s each on 4 vCPUs, summing to 55 s.", "Its runs, timed or not, include those on the perfect crystal, and the semilocal search for the defect's structures."]}}